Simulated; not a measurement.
{"formula": "Ba3AlP3", "space_group": "Cmce", "property": "spin–orbit splittings at the band edges", "method": {"name": "r²SCAN with spin–orbit coupling", "program": "dft", "known_error": "In our tests on 11 semiconductors with no atom heavier than tellurium, r²SCAN's split-off energies were typically 5% under the measured ones (in Carrier and Wei, arXiv:cond-mat/0403409), while its gaps are usually too narrow, and its spin splittings have had only one test against measurement (Sakano et al., arXiv:1205.3005)."}, "notes": ["The bands, and so the gap, were made self-consistent with spin–orbit coupling, with no atom moved.", "The crystal has an inversion, which with time reversal keeps every level twofold, so no band's spins are split.", "Coordinates of k are in the reciprocal axes of the conventional cell."], "caution": "The crystal's structure or ground state is in some doubt; see the notes after the results.", "structure": {"cell": {"a": 19.324, "b": 6.753, "c": 12.98}, "sites": [["Ba", "8f", 0, 0.1619, 0.1561], ["Ba", "16g", 0.1759, 0.1831, 0.8699], ["Al", "8d", 0.4183, 0, 0], ["P", "8f", 0, 0.2032, 0.4081], ["P", "16g", 0.155, 0.1849, 0.6172]], "relaxed_in": "r²SCAN+rVV10", "starting_structure": "a measured one from the Crystallography Open Database"}, "values": {"r²SCAN_gap_without_the_coupling_eV": 0.95, "r²SCAN_gap_with_the_coupling_eV": 0.94, "valence_top_at": "zone-boundary point k = (1, 0, 0)", "conduction_bottom_at": "Γ", "valence_spin_splitting_meV": 0, "valence_spin_splitting_coefficient_α_eV_Å": 0, "conduction_spin_splitting_meV": 0, "conduction_spin_splitting_coefficient_α_eV_Å": 0}, "ground_state": {"method": "r²SCAN+rVV10", "program": "dft", "energy_above_hull_meV_per_atom": 0, "magnetic_order": "none"}, "notes_on_the_results": {"notes": ["Without the coupling, neither edge is a threefold level that lies clear of the other bands, so no split-off energy is given.", "The remaining notes are on the crystal's structure and ground state.", "At its size, the gap in r²SCAN+rVV10 is typically 20 to 40% too narrow, by our tests, and can be under half the real one."]}, "run_times": {"this_property": ["r²SCAN single point (28 atoms, 12 k-points): 23 s on 4 vCPUs (Intel Xeon).", "r²SCAN single point (28 atoms, 48 k-points): 13 s on 16 vCPUs (AMD EPYC).", "r²SCAN single point with band energies, 2 runs (28 atoms, 45 k-points): 12 s (bands at 8 k-points) and 23 s (bands at 49 k-points) on 16 vCPUs (AMD EPYC).", "r²SCAN+SOC single point with band energies (28 atoms, 24 k-points, with a search for the band edges over many further k-points): 37 s on 16 vCPUs (AMD EPYC).", "Together these used 24 vCPU-minutes."]}}